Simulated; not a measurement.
{"formula": "C13H10ClNO2", "space_group": "P1", "property": "electric field gradients and quadrupole couplings", "method": {"name": "r²SCAN+rVV10", "program": "dft", "known_error": "In our tests on 74 crystals, 83 quadrupole couplings of various elements lay typically 10% from the measured ones, and within 25% four times in five, though small ones can be far off."}, "notes": ["The gradients are for atoms at rest. Vzz is the tensor's principal value of largest size. A coupling is the size of eQVzz/h, for the isotope's tabulated quadrupole moment Q (Stone, IAEA, INDC(NDS)-0833, 2021). A site's number counts its element's sites in the structure's order.", "Our tests had no ²H, and no ¹⁴N in a molecule. Where water or a CH₃, NH₃ or NH₄ group turns, a measured coupling is an average, and can be far smaller.", "The remaining notes are on the crystal's structure and ground state.", "In a crystal of molecules, the gap in r²SCAN+rVV10 was typically 35 to 45% narrower than by G₀W₀ in our tests."], "caution": "Some of these results are doubtful; see the notes after them.", "structure": {"cell": {"a": 6.821, "b": 8.121, "c": 9.948, "alpha": 104.42, "beta": 103.35, "gamma": 91.38}, "sites": [["C", "1a", 0, 0, 0], ["C", "1a", 0.0019, 0.5083, 0.1424], ["C", "1a", 0.0305, 0.8684, 0.0864], ["C", "1a", 0.2783, 0.1168, 0.5781], ["C", "1a", 0.2858, 0.3272, 0.4224], ["C", "1a", 0.3143, 0.2929, 0.5621], ["C", "1a", 0.3467, 0.9681, 0.4766], ["C", "1a", 0.3639, 0.4263, 0.6798], ["C", "1a", 0.3763, 0.8353, 0.5621], ["C", "1a", 0.3984, 0.4041, 0.822], ["C", "1a", 0.4135, 0.2379, 0.8425], ["C", "1a", 0.4285, 0.5457, 0.9401], ["C", "1a", 0.4363, 0.9373, 0.7165], ["C", "1a", 0.4573, 0.2182, 0.9816], ["C", "1a", 0.4765, 0.5229, 0.0768], ["C", "1a", 0.4875, 0.3603, 0.0981], ["C", "1a", 0.8087, 0.3031, 0.4879], ["C", "1a", 0.8231, 0.4648, 0.4658], ["C", "1a", 0.8342, 0.2822, 0.6245], ["C", "1a", 0.8605, 0.6086, 0.5813], ["C", "1a", 0.8759, 0.4254, 0.7419], ["C", "1a", 0.8861, 0.5913, 0.7204], ["C", "1a", 0.9027, 0.7124, 0.9812], ["C", "1a", 0.9232, 0.4052, 0.885], ["C", "1a", 0.9472, 0.5393, 0.0013], ["C", "1a", 0.9753, 0.8977, 0.8473], ["H", "1a", 0.0199, 0.3726, 0.1415], ["H", "1a", 0.122, 0.101, 0.0316], ["H", "1a", 0.1165, 0.091, 0.5698], ["H", "1a", 0.1894, 0.8427, 0.1125], ["H", "1a", 0.236, 0.9245, 0.3748], ["H", "1a", 0.2333, 0.7596, 0.5455], ["H", "1a", 0.3084, 0.4642, 0.4265], ["H", "1a", 0.3833, 0.5553, 0.6694], ["H", "1a", 0.4179, 0.672, 0.9223], ["H", "1a", 0.4687, 0.0923, 0.9987], ["H", "1a", 0.4893, 0.007, 0.4566], ["H", "1a", 0.4896, 0.7473, 0.5387], ["H", "1a", 0.5166, 0.3426, 0.2049], ["H", "1a", 0.7432, 0.7293, 0.9804], ["H", "1a", 0.8104, 0.481, 0.3597], ["H", "1a", 0.8294, 0.1565, 0.6433], ["H", "1a", 0.873, 0.7337, 0.5633], ["H", "1a", 0.8579, 0.059, 0.0056], ["H", "1a", 0.9464, 0.2775, 0.8976], ["H", "1a", 0.9818, 0.905, 0.1853], ["O", "1a", 0.028, 0.6177, 0.2558], ["O", "1a", 0.2399, 0.2194, 0.3077], ["O", "1a", 0.5114, 0.8836, 0.8198], ["O", "1a", 0.9893, 0.9533, 0.746], ["N", "1a", 0.3899, 0.1024, 0.721], ["N", "1a", 0.9311, 0.7289, 0.8415], ["Cl", "1a", 0.5273, 0.7002, 0.2231], ["Cl", "1a", 0.7665, 0.1244, 0.3427]], "relaxed_in": "r²SCAN+rVV10", "starting_structure": "a measured one from the Crystallography Open Database"}, "values": {"sites": {"C1": {"Vzz_1e21_V_per_m2": -0.7, "asymmetry": 0.99}, "C2": {"Vzz_1e21_V_per_m2": 4.69, "asymmetry": 0.18}, "C3": {"Vzz_1e21_V_per_m2": 1.17, "asymmetry": 0.91}, "C4": {"Vzz_1e21_V_per_m2": 3.31, "asymmetry": 0.28}, "C5": {"Vzz_1e21_V_per_m2": 4.64, "asymmetry": 0.15}, "C6": {"Vzz_1e21_V_per_m2": 2.36, "asymmetry": 0.58}, "C7": {"Vzz_1e21_V_per_m2": 1.25, "asymmetry": 0.97}, "C8": {"Vzz_1e21_V_per_m2": 3.75, "asymmetry": 0.31}, "C9": {"Vzz_1e21_V_per_m2": 0.65, "asymmetry": 0.61}, "C10": {"Vzz_1e21_V_per_m2": 2.1, "asymmetry": 0.22}, "C11": {"Vzz_1e21_V_per_m2": -2.81, "asymmetry": 0.25}, "C12": {"Vzz_1e21_V_per_m2": 2.68, "asymmetry": 0.12}, "C13": {"Vzz_1e21_V_per_m2": 3.5, "asymmetry": 0.78}, "C14": {"Vzz_1e21_V_per_m2": 2.59, "asymmetry": 0.36}, "C15": {"Vzz_1e21_V_per_m2": -3.37, "asymmetry": 0.81}, "C16": {"Vzz_1e21_V_per_m2": 2.97, "asymmetry": 0.2}, "C17": {"Vzz_1e21_V_per_m2": -3.38, "asymmetry": 0.84}, "C18": {"Vzz_1e21_V_per_m2": 3.07, "asymmetry": 0.23}, "C19": {"Vzz_1e21_V_per_m2": 2.72, "asymmetry": 0.14}, "C20": {"Vzz_1e21_V_per_m2": 2.59, "asymmetry": 0.4}, "C21": {"Vzz_1e21_V_per_m2": 2.05, "asymmetry": 0.24}, "C22": {"Vzz_1e21_V_per_m2": -2.84, "asymmetry": 0.28}, "C23": {"Vzz_1e21_V_per_m2": 3.34, "asymmetry": 0.26}, "C24": {"Vzz_1e21_V_per_m2": 3.77, "asymmetry": 0.31}, "C25": {"Vzz_1e21_V_per_m2": 2.37, "asymmetry": 0.57}, "C26": {"Vzz_1e21_V_per_m2": 3.53, "asymmetry": 0.8}, "H1": {"Vzz_1e21_V_per_m2": 2.41, "asymmetry": 0.06, "isotope": "2H", "quadrupole_coupling_size_MHz": 0.166, "highest_NQR_line_MHz": 0.127}, "H2": {"Vzz_1e21_V_per_m2": 2.79, "asymmetry": 0.02, "isotope": "2H", "quadrupole_coupling_size_MHz": 0.193, "highest_NQR_line_MHz": 0.146}, "H3": {"Vzz_1e21_V_per_m2": 2.58, "asymmetry": 0.03, "isotope": "2H", "quadrupole_coupling_size_MHz": 0.178, "highest_NQR_line_MHz": 0.135}, "H4": {"Vzz_1e21_V_per_m2": 2.73, "asymmetry": 0.02, "isotope": "2H", "quadrupole_coupling_size_MHz": 0.188, "highest_NQR_line_MHz": 0.142}, "H5": {"Vzz_1e21_V_per_m2": 2.83, "asymmetry": 0.03, "isotope": "2H", "quadrupole_coupling_size_MHz": 0.196, "highest_NQR_line_MHz": 0.148}, "H6": {"Vzz_1e21_V_per_m2": 2.69, "asymmetry": 0.02, "isotope": "2H", "quadrupole_coupling_size_MHz": 0.186, "highest_NQR_line_MHz": 0.14}, "H7": {"Vzz_1e21_V_per_m2": 2.44, "asymmetry": 0.06, "isotope": "2H", "quadrupole_coupling_size_MHz": 0.168, "highest_NQR_line_MHz": 0.129}, "H8": {"Vzz_1e21_V_per_m2": 2.79, "asymmetry": 0.06, "isotope": "2H", "quadrupole_coupling_size_MHz": 0.193, "highest_NQR_line_MHz": 0.147}, "H9": {"Vzz_1e21_V_per_m2": 2.75, "asymmetry": 0.07, "isotope": "2H", "quadrupole_coupling_size_MHz": 0.19, "highest_NQR_line_MHz": 0.146}, "H10": {"Vzz_1e21_V_per_m2": 2.87, "asymmetry": 0.05, "isotope": "2H", "quadrupole_coupling_size_MHz": 0.199, "highest_NQR_line_MHz": 0.151}, "H11": {"Vzz_1e21_V_per_m2": 2.74, "asymmetry": 0.03, "isotope": "2H", "quadrupole_coupling_size_MHz": 0.189, "highest_NQR_line_MHz": 0.143}, "H12": {"Vzz_1e21_V_per_m2": 2.78, "asymmetry": 0.02, "isotope": "2H", "quadrupole_coupling_size_MHz": 0.192, "highest_NQR_line_MHz": 0.145}, "H13": {"Vzz_1e21_V_per_m2": 2.88, "asymmetry": 0.06, "isotope": "2H", "quadrupole_coupling_size_MHz": 0.199, "highest_NQR_line_MHz": 0.153}, "H14": {"Vzz_1e21_V_per_m2": 2.58, "asymmetry": 0.03, "isotope": "2H", "quadrupole_coupling_size_MHz": 0.178, "highest_NQR_line_MHz": 0.135}, "H15": {"Vzz_1e21_V_per_m2": 2.87, "asymmetry": 0.06, "isotope": "2H", "quadrupole_coupling_size_MHz": 0.198, "highest_NQR_line_MHz": 0.152}, "H16": {"Vzz_1e21_V_per_m2": 2.75, "asymmetry": 0.08, "isotope": "2H", "quadrupole_coupling_size_MHz": 0.19, "highest_NQR_line_MHz": 0.146}, "H17": {"Vzz_1e21_V_per_m2": 2.86, "asymmetry": 0.04, "isotope": "2H", "quadrupole_coupling_size_MHz": 0.198, "highest_NQR_line_MHz": 0.15}, "H18": {"Vzz_1e21_V_per_m2": 2.68, "asymmetry": 0.03, "isotope": "2H", "quadrupole_coupling_size_MHz": 0.185, "highest_NQR_line_MHz": 0.14}, "H19": {"Vzz_1e21_V_per_m2": 2.8, "asymmetry": 0.06, "isotope": "2H", "quadrupole_coupling_size_MHz": 0.193, "highest_NQR_line_MHz": 0.148}, "H20": {"Vzz_1e21_V_per_m2": 2.85, "asymmetry": 0.02, "isotope": "2H", "quadrupole_coupling_size_MHz": 0.197, "highest_NQR_line_MHz": 0.149}, "O1": {"Vzz_1e21_V_per_m2": -18.4, "asymmetry": 0.32, "isotope": "17O", "quadrupole_coupling_size_MHz": 11.4, "highest_NQR_line_MHz": 3.35}, "O2": {"Vzz_1e21_V_per_m2": -18.4, "asymmetry": 0.33, "isotope": "17O", "quadrupole_coupling_size_MHz": 11.4, "highest_NQR_line_MHz": 3.34}, "O3": {"Vzz_1e21_V_per_m2": -15.1, "asymmetry": 0.17, "isotope": "17O", "quadrupole_coupling_size_MHz": 9.35, "highest_NQR_line_MHz": 2.79}, "O4": {"Vzz_1e21_V_per_m2": -15.2, "asymmetry": 0.15, "isotope": "17O", "quadrupole_coupling_size_MHz": 9.41, "highest_NQR_line_MHz": 2.81}, "N1": {"Vzz_1e21_V_per_m2": -7.66, "asymmetry": 0.15, "isotope": "14N", "quadrupole_coupling_size_MHz": 3.79, "highest_NQR_line_MHz": 2.98}, "N2": {"Vzz_1e21_V_per_m2": -7.59, "asymmetry": 0.15, "isotope": "14N", "quadrupole_coupling_size_MHz": 3.75, "highest_NQR_line_MHz": 2.96}, "Cl1": {"Vzz_1e21_V_per_m2": 35.1, "asymmetry": 0.08, "Vzz_axis": "towards a neighbouring C", "isotope": "35Cl", "quadrupole_coupling_size_MHz": 69.4, "highest_NQR_line_MHz": 34.7}, "Cl2": {"Vzz_1e21_V_per_m2": 35.0, "asymmetry": 0.08, "Vzz_axis": "towards a neighbouring C", "isotope": "35Cl", "quadrupole_coupling_size_MHz": 69.2, "highest_NQR_line_MHz": 34.6}}}, "ground_state": {"method": "r²SCAN+rVV10", "program": "dft", "energy_above_hull_meV_per_atom": 260, "magnetic_order": "none"}, "notes_on_the_results": {"notes": ["By Löwdin's projections, Cl1's p orbital along the axis of Vzz holds 1.27 electrons, and the two across it 1.94 each on average; Cl2's p orbital along the axis of Vzz holds 1.28 electrons, and the two across it 1.93 each on average. These counts move charge from anions to cations, so they compare only between sites with like neighbours, and to about 0.03 electron. In our tests such counts followed large changes of a gradient, but not always those of about 10%.", "Where the asymmetry is near 1, Vzz's sign and axis say little."]}, "run_times": {"this_property": ["r²SCAN+rVV10 single point with electric field gradients (54 atoms, 84 k-points): 35 s on 16 vCPUs (Intel Xeon).", "r²SCAN+rVV10 single point (54 atoms, 84 k-points): 1.7 min on 16 vCPUs (Intel Xeon).", "Together these used 37 vCPU-minutes."]}}